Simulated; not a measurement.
{"formula": "BaMg8Al4", "space_group": "I4/mmm", "property": "orbital make-up of the electronic states", "method": {"name": "r²SCAN, with Löwdin's projections of the states", "program": "our DFT code", "known_error": "In our tests on 61 crystals, our DFT code and VASP agreed within 0.05 eV on a centre and 1 point on a share nine times in ten, but another choice of orbitals often changes a share by 10 to 60% of itself, and typically moves a centre by 0.1 eV, or by 0.3 for an early metal's d and 0.7 for a metal's p."}, "notes": ["Our DFT code projects the states on free atoms' orbitals, made orthogonal by Löwdin's method, and our own script averages over energy, so counts and shares are approximate.", "A shell's centre is the mean energy of the middle 80% of its filled states, over all its element's atoms, and its marks are the means around their 10% and 90% points. Its count includes its share of the bonds, so a formally empty shell has one too.", "Energies are from the Fermi level, and states are counted down to −17 eV. A shell may have gaps between its marks, so its centre is a mean and needn't be a level. Weight in a distant band can pull a mark far out, and the centre too.", "Densities of states are of both spins, and are converged to about 5%, except beside narrow peaks and in dips. Those at the Fermi level are averaged over about 0.1 eV, so beside a steep edge they take in its tail.", "The empty d shell of Ba is projected on for the shares, and not for the counts.", "The d shell of Ba is wide enough to take in part of the neighbours' states, so its weight at the Fermi level can be too high.", "These states are calculated without spin–orbit coupling, which would split Ba 5p."], "caution": "Some of these results are doubtful; see the notes after them.", "structure": {"cell": {"a": 10.077, "c": 5.735}, "sites": [["Ba", "2a", 0, 0, 0], ["Mg", "8i", 0.3532, 0, 0], ["Mg", "8j", 0.2781, 0.5, 0], ["Al", "8f", 0.25, 0.25, 0.25]], "relaxed_in": "r²SCAN", "starting_structure": "a calculated one from the Alexandria database"}, "values": {"filled_shells": {"Ba 5p": {"electrons_per_atom": 6.0, "centre_eV": -13.7, "lower_mark_eV": -13.7, "upper_mark_eV": -13.5}, "Al 3p": {"electrons_per_atom": 3.2, "centre_eV": -2.78, "lower_mark_eV": -5.8, "upper_mark_eV": -0.7}}, "states_at_the_fermi_level_per_eV_per_atom": 0.37, "mean_states_per_eV_per_atom_in_ranges_from_the_fermi_level": {"−1.5 to 0 eV": 0.39, "−0.3 to 0 eV": 0.29, "0 to 0.3 eV": 0.39, "0 to 1.5 eV": 0.43}, "shares_at_the_fermi_level_percent": {"Al 3p": 34, "Ba 5d": 12, "the rest": 54}, "states_at_the_fermi_level_per_eV_per_atom_of_its_element": {"Ba 5d": 0.6, "Al 3p": 0.41}}, "ground_state": {"method": "r²SCAN", "program": "our DFT code", "energy_above_hull_meV_per_atom": 15, "magnetic_order": "none"}, "notes_on_the_results": {"notes": ["Within 1.5 eV of the Fermi level the density of states, per eV and atom and averaged over about 0.1 eV, is highest (0.54) at +0.90 eV. Within 1.5 eV of the Fermi level it is lowest (0.28) at −0.15 eV.", "The rest of the states lies in shells that aren't named, such as most elements' outer s, or in no orbital, as between the atoms. At the Fermi level it is so large that the named shells are a poor description. Most metals' empty p shells aren't projected on, so their neighbours' counts and shares take in part of that weight."]}, "run_times": {"this_property": ["Our DFT code, r²SCAN single point with density of states, 2 runs (13 atoms, 7×7×7 k-mesh, 13×13×13 k-mesh for the density of states): 21 to 25 s each on 16 vCPUs (AMD EPYC).", "Of these, the runs added for the analysis of the shells (methods run: r²SCAN) used 5.6 vCPU-minutes.", "Of these, the runs added for the analysis of the Fermi level (methods run: r²SCAN) used 6.7 vCPU-minutes.", "A calculation may also rest on runs that weren't added for it."]}}